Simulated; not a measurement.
{"formula": "Ta3Ge", "space_group": "I-4", "property": "dilute substitutional solute", "of": {"solute": "Ga"}, "method": {"name": "r²SCAN supercell, relaxed in a fixed cell and corrected for its strain", "program": "dft", "known_error": "In pure non-magnetic metals, plain r²SCAN missed 22 measured heats of solution by 0.13 eV on average and up to 0.5, 32 changes of volume by 0.6 Å³ and up to 3.8, with transition metals' the worst, and 18 bindings with a vacancy by 0.07 eV and up to 0.2, and all three heats at saturation were 0.3 to 0.7 eV too high; no compound was checked."}, "notes": ["One atom of Ga took the place of one of Ge or Ta in a supercell of 48 atoms that repeats every 10.4 Å, and the atoms were relaxed in the fixed cell. Each of four unlike sites was calculated.", "An element's sites are numbered in the order in which the structure lists them.", "The values leave out spin–orbit coupling.", "The remaining notes are on the crystal's structure and ground state.", "A real form can lie above another if it is made at high pressure or temperature. DFT can also misrank two forms, as r²SCAN puts rutile above anatase, and hcp Co above bcc."], "values": {"replaces": "Ge", "heat_of_solution_from_its_element_eV": -0.76, "chemical_potential_of_the_replaced_atom_for_that_heat_from_its_element_eV": -1.24, "heat_of_solution_at_saturation_eV": 0.17, "change_of_volume_Å3_per_solute_atom": 0.4}, "structure": {"cell": {"a": 10.354, "c": 5.157}, "sites": [["Ta", "8g", 0.0152, 0.1441, 0.2404], ["Ta", "8g", 0.084, 0.5986, 0.0205], ["Ta", "8g", 0.1893, 0.7151, 0.4903], ["Ge", "8g", 0.0271, 0.2093, 0.7366]], "relaxed_in": "r²SCAN", "starting_structure": "a calculated one from the Materials Project"}, "ground_state": {"method": "r²SCAN", "program": "dft", "energy_above_hull_meV_per_atom": 19, "magnetic_order": "none"}, "notes_on_the_results": {"notes": ["Its heat of solution on Ge is −0.76 eV, counted from α-Ga (space group Cmce), so dissolving it gives off heat. That is for the growth of the host that favours the solute most, with a chemical potential, counted from the element at 0 K, of −1.24 eV for Ge, in equilibrium with elemental Ta. The heat would be 0.61 eV on Ta3, 0.92 eV on Ta2 and 1.16 eV on Ta1, in the growth that favours each. So those differences needn't be site preferences. The Ga prefers the site of Ge to that of Ta3 by 1.46 eV where the host is grown poorest in Ge, and the site of Ge to that of Ta3 by 1.10 eV where it is poorest in Ta. At saturation the heat on Ge is 0.17 eV, with chemical potentials, counted from the elements at 0 K, of −0.92 eV for Ga and −1.24 eV for Ge, in equilibrium with elemental Ta and solid Ta₂Ga from OQMD. That heat depends on how stable solid Ta₂Ga really is, for which only a predicted structure was used. The higher the heat at saturation, the less dissolves.", "With the Ga on Ge, relaxing moves the nearest atoms: 9 Ta by under 0.01 Å. The Ga stays on the site, and as nearest neighbours has 9 Ta at 2.63 to 2.94 Å. By the cell's stress and the host's bulk modulus, each atom of Ga would swell the crystal by 0.4 Å³, or 2% of a mean atom's volume. This state has no moments, and no run started with one on the solute.", "On Ta3 the Ga would change the volume by −2.7 Å³, and has 3 Ge at 2.62 to 3.21 Å and 10 Ta at 2.78 to 3.14 Å. On Ta2 it would change the volume by −1.7 Å³, and has 2 Ge at 2.68 to 2.92 Å and 7 Ta at 2.71 to 3.08 Å. On Ta1 it would change the volume by −1.2 Å³, and has 4 Ge at 2.63 to 2.74 Å and 6 Ta at 2.82 to 3.09 Å.", "No site between the atoms was calculated. Each cell was relaxed again after the Ga had been pushed 0.3 Å off its place, so that no symmetry could hold it. That gained no more than 0.02 eV. A lower form may still have been missed. Zero-point motion and the entropy of vibrations are left out.", "The remaining notes are on the crystal's structure and ground state.", "The crystal lies 19 meV per atom above another structure of this formula, one from the Materials Project in space group P4_2/n."]}, "run_times": {"this_property": ["Choice of a supercell: 2 s on 16 vCPUs (AMD EPYC).", "r²SCAN single point (16 atoms, 600 k-points): 93 s on 16 vCPUs (AMD EPYC).", "r²SCAN single point, 10 runs: from 71 s (16 atoms, 600 k-points) to 4.4 min (48 atoms, 200 k-points) on 16 vCPUs (AMD EPYC), summing to 25 min.", "r²SCAN relaxation in a fixed cell, 12 runs (48 atoms, 3×3×3 k-mesh): from 50 s (5 steps) to 81 s (6 steps) on 16 vCPUs (AMD EPYC), summing to 13 min.", "Together these used 11 vCPU-hours.", "Its runs, timed or not, include those on the perfect crystal, but not any shared ones behind its elements' energies and its competing phases."]}}